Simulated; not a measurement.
{"formula": "C10H8BiCl3N2", "space_group": "P-1", "property": "Bader charges", "method": {"name": "r²SCAN+rVV10, with Bader's analysis of the density", "program": "our DFT code", "known_error": "In our tests on over 100 crystals, our DFT code's and VASP's mean charges of an element differed by 0.01 e in the median, and by about 0.3 e at most, in perchlorates, where our DFT code's match a calculation with all the electrons."}, "notes": ["Sites are numbered by element in the order of the structure's list, and are given only where an element's atoms differ by 0.05 e or more.", "A Bader charge is not an oxidation state: in a salt it's usually smaller, and in an alloy it also counts how the atoms share the space.", "Our own script averages the atoms' charges, and gives any maximum of the density on a bond between two like atoms of a non-metal or metalloid to those atoms.", "The values leave out spin–orbit coupling."], "caution": "The crystal's structure or ground state is in some doubt; see the notes after the results.", "values": {"mean_charges_e": {"N": -1.36, "H": 0.1, "Bi": 1.75, "C": 0.21, "Cl": -0.65}, "charges_of_unlike_sites_e": {"C1": 0.54, "C2": 0.53, "C3": -0.01, "C4": 0.53, "C5": -0.01, "C6": 0.0, "C7": 0.52, "C8": 0.0, "C9": 0.0, "C10": -0.02, "Cl1": -0.63, "Cl2": -0.7, "Cl3": -0.61}, "mean_basin_volumes_Å3": {"N": 14.4, "H": 6.0, "Bi": 20.6, "C": 10.6, "Cl": 33.4}}, "structure": {"cell": {"a": 8.138, "b": 8.661, "c": 9.724, "alpha": 65.48, "beta": 87.13, "gamma": 87.79}, "sites": [["N", "2i", 0.1612, 0.1221, 0.2186], ["N", "2i", 0.2503, 0.3104, 0.7627], ["H", "2i", -0.0143, 0.2631, 0.2794], ["H", "2i", 0.0921, 0.4002, 0.8867], ["H", "2i", 0.1817, 0.4714, 0.2822], ["H", "2i", 0.2882, 0.6034, 0.8998], ["H", "2i", 0.3523, -0.0079, 0.1629], ["H", "2i", 0.3644, 0.5703, 0.3584], ["H", "2i", 0.4237, 0.2371, 0.6381], ["H", "2i", 0.434, 0.8151, 0.8355], ["Bi", "2i", 0.0373, 0.0974, 0.7629], ["C", "2i", 0.1151, 0.2536, 0.2508], ["C", "2i", 0.2142, 0.4122, 0.8332], ["C", "2i", 0.2267, 0.3686, 0.2539], ["C", "2i", 0.3205, 0.1007, 0.1881], ["C", "2i", 0.3251, 0.5257, 0.84], ["C", "2i", 0.3937, 0.3477, 0.2229], ["C", "2i", 0.3995, 0.3199, 0.6957], ["C", "2i", 0.4392, 0.2103, 0.1882], ["C", "2i", 0.4822, 0.5353, 0.772], ["C", "2i", 0.4824, 0.5709, 0.3018], ["Cl", "2i", 0.1221, 0.6871, 0.4583], ["Cl", "2i", 0.1769, 0.8241, 0.0242], ["Cl", "2i", 0.235, 0.0039, 0.6001]], "relaxed_in": "r²SCAN+rVV10", "starting_structure": "a measured one from the Crystallography Open Database"}, "ground_state": {"method": "r²SCAN+rVV10", "program": "our DFT code", "energy_above_hull_meV_per_atom": 218, "magnetic_order": "none"}, "notes_on_the_results": {"notes": ["The basins leave out 3% of the cell, where the density is under 0.001 electrons per bohr³.", "The remaining notes are on the crystal's structure and ground state.", "Spin–orbit coupling narrows the gap in r²SCAN+rVV10 little, if at all. In our tests on such compounds of Pb, Bi or Po, that gap was typically 20 to 30% narrower than HSE06's, which may itself be too wide."]}, "run_times": {"this_property": ["Our DFT code, r²SCAN+rVV10 single point with Bader charges (48 atoms, 72 k-points): 36 s on 16 vCPUs (AMD EPYC)."]}}